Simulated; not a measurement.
{"formula": "YZnInSe3", "space_group": "Cmcm", "property": "lattice thermal conductivity", "of": {"temperature_K": 300}, "method": {"name": "harmonic phonons by finite displacements in r²SCAN+rVV10", "program": "Our DFT code for the forces and phonopy 4.13 for the interpolation, with our own scripts for the force constants and sums", "known_error": "In our tests of r²SCAN, 11 of 136 crystals with a measured structure had an imaginary mode, and in 7 crystals whose lowest mode was at 20i to 73i cm⁻¹, VASP's lay within 9 cm⁻¹ of it."}, "notes": ["Wavevectors q are in the reciprocal axes of the conventional cell. After ≡ comes the shortest equivalent one.", "The remaining notes are on the crystal's structure and ground state.", "The gap in r²SCAN+rVV10 is typically 20 to 30% too narrow, by our tests."], "caution": "Some of these results are doubtful; see the notes after them.", "values": {"conductivity_W_per_m_K": null}, "structure": {"cell": {"a": 4.067, "b": 14.257, "c": 10.819}, "sites": [["Y", "4a", 0, 0, 0], ["Zn", "4c", 0, 0.4617, 0.25], ["In", "4c", 0, 0.7504, 0.25], ["Se", "4c", 0, 0.0675, 0.25], ["Se", "8f", 0, 0.3673, 0.0628]], "relaxed_in": "r²SCAN+rVV10", "starting_structure": "a calculated one from the Open Quantum Materials Database"}, "ground_state": {"method": "r²SCAN+rVV10", "program": "our DFT code", "energy_above_hull_meV_per_atom": 60, "magnetic_order": "none"}, "notes_on_the_results": {"notes": ["No conductivity was calculated, since the Boltzmann equation needs every phonon to be real.", "There are imaginary modes at 1 of the 6 wavevectors that were calculated. The lowest calculated mode is 10i cm⁻¹ at the zone-boundary point q = (1, 0, 0) ≡ (0, 1, 0). It has 44% of its kinetic energy on In, 36% on Se and 14% on Y, and moves the atoms mostly along c. In moves furthest. So the crystal would probably distort at 0 K, unless zero-point motion prevents it. Heat can make such a structure stable, which harmonic phonons can't show."]}, "run_times": {"this_property": ["Our DFT code, r²SCAN+rVV10 single point (12 atoms, 96 k-points): 20 s on 4 vCPUs (AMD EPYC).", "Our DFT code, r²SCAN+rVV10 single point, 54 runs: from 8 s (12 atoms, 96 k-points) to 46 s (24 atoms, 48 k-points) on 16 vCPUs, summing to 24 min.", "Our DFT code, r²SCAN DFPT permittivity and Born charges with their ground state (12 atoms, 81 k-points, further k-points of its own for the field's response): 38 s on 16 vCPUs (AMD EPYC).", "phonopy, phonon spectrum and thermal properties from given force constants (12 atoms): 6 s on 4 vCPUs (Intel Xeon).", "phonopy, phonon density of states from given force constants (12 atoms): 3 s on 4 vCPUs (Intel Xeon).", "Together these used 6.7 vCPU-hours."]}}